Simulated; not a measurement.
{"formula": "SrGaGe", "space_group": "P6_3/mmc", "property": "surface energy and work function", "of": {"face": "(0 0 0 1)", "termination": "half a plane of Sr, with Ge at 2.14 Å beneath it as cut"}, "method": {"name": "r²SCAN on a slab", "program": "dft", "known_error": "In our r²SCAN tests, work functions were 0.2 eV too low on average and up to 0.7 (37 faces of 16 crystals), and five elements' mean surface energies within 21% of measurement; compounds' are untested."}, "notes": ["The surface stress is rough: in our test on one face of a metal, it went from 0.8 to 1.9 N/m with the mesh and the thickness.", "The cut leaves half of one plane on each side, and a face that ends in a whole plane can have very different values.", "The cut breaks 19.1 Sr–Ga (3.68 Å) and 19.1 Sr–Ge (3.26 Å) bonds per nm², for the two new faces together.", "The slab is bare and stoichiometric. A learned potential (PET-OMat) chose its cut and starting positions, from which r²SCAN relaxed it. A reconstruction may have been missed, and no other thickness was tried."], "caution": "The crystal's structure or ground state is in some doubt; see the notes after the results.", "values": {"surface_energy_J_per_m2": 1.0, "work_function_eV": 2.48, "tensile_surface_stress_averaged_over_directions_N_per_m": 0.1, "outer_atoms_move_out_from_slab_middle_A": {"Sr": -0.23}}, "structure": {"cell": {"a": 4.256, "c": 19.039}, "sites": [["Sr", "2a", 0, 0, 0], ["Sr", "2b", 0, 0, 0.25], ["Ga", "4f", "1/3", "2/3", 0.1437], ["Ge", "4f", "1/3", "2/3", 0.6122]], "relaxed_in": "r²SCAN", "starting_structure": "a calculated one from the Materials Project", "slab": {"atoms": 24, "thickness_A": 19.0, "surface_cell": {"a": 4.26, "b": 7.37, "gamma": 90.0}}}, "ground_state": {"method": "r²SCAN", "program": "dft", "energy_above_hull_meV_per_atom": 0, "magnetic_order": "none"}, "notes_on_the_results": {"notes": ["Another cut of this face gives 0.86 J/m², as the mean of its two sides.", "Another cut of this face gives 0.94 J/m², as the mean of its two sides.", "The remaining notes are on the crystal's structure and ground state.", "Learned potentials relaxed some other structures of this formula and put them higher, and DFT didn't calculate them, so one may still be lower."]}, "run_times": {"this_property": ["The learned potential PET-OMat, first guess at the structure, which DFT may not use (12 atoms): 9 s on 4 vCPUs (AMD EPYC).", "The learned potential PET-OMat, screening and relaxations of candidate slabs, 3 runs (at most 112 atoms): from 28 s (1 face) to 4.4 min (14 faces) on 16 vCPUs, summing to 5.7 min.", "r²SCAN relaxation in a fixed cell (48 atoms, 18 k-points, cell with vacuum, 5 steps): 5 s on one H100 GPU.", "r²SCAN single point (48 atoms, 39 k-points, cell with vacuum): 4 s on one H100 GPU.", "r²SCAN single point, 2 runs (12 atoms): 7 s (676 k-points) and 53 s (897 k-points) on 16 vCPUs (AMD EPYC).", "r²SCAN relaxation in a fixed cell, 5 runs (cell with vacuum): from 14 s (12 atoms, 81 k-points, 4 steps) to 85 s (36 atoms, 18 k-points, 7 steps) on 16 vCPUs (AMD EPYC), summing to 3.1 min.", "r²SCAN single point, 2 runs (12 atoms, 169 k-points, cell with vacuum): 34 s each on 4 vCPUs (AMD EPYC).", "r²SCAN single point, 5 runs: from 26 s (12 atoms, 702 k-points) to 67 s (24 atoms, 416 k-points) on 16 vCPUs (AMD EPYC), summing to 3.9 min.", "Together these used 3.8 vCPU-hours and 9 s of an H100.", "These runs were for 6 cuts of its faces together."]}}